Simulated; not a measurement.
{"formula": "FeRh9Ga2", "space_group": "P4/mmm", "property": "relaxed structure and formation energy", "method": {"name": "r²SCAN", "program": "dft", "known_error": "On magnetic metals in our tests, it missed measured formation enthalpies by 0.08 eV per atom and volumes by 2% on average. Its competing phases and elements may have used any of our builds. Put on one zero, their energies agreed within 0.13 meV per atom in nine of ten, but about one magnetic run in fifty ended in another state."}, "notes": ["A learned potential took the relaxation's first steps, and DFT finished it. No distortion of lower symmetry was looked for, except any that an order of spins or orbitals brings, so the crystal may be unstable against one.", "The hull is built from a list of measured and predicted phases of these elements, in the same method. Most of those were relaxed by a learned potential and then loosely by DFT, which in a few left the potential's cell as it was.", "In our tests the cohesive energies of 22 transition metals missed by 0.4 eV per atom on average, and a compound carries its elements' errors in proportion.", "The states at the Fermi level are averaged over about 0.1 eV.", "A label such as Rh1 counts that element's sites, in the structure's order.", "The formation energy is relative to ferromagnetic bcc Fe, fcc Rh and α-Ga.", "Our list of phases has no other structure of this formula, so none was compared.", "r²SCAN puts the magnetic metals Cr, Fe and Co too low in energy beside many of their compounds, so one that has been made can seem unstable, most of all where that element is among its competing phases. In our tests, the formation energies of CoSb, Co₂P, Zr₂Co, HfCo₂, FeGe, FeSi and Cr₃Si lay about 0.1 to 0.2 eV per atom above measured ones, but those of Pt's alloys with Cr or Fe (CrPt₃, FePt, FePt₃ and Fe₃Pt) lay about as far below.", "r²SCAN can give a metal moments that are too large, or that the real one lacks, and can choose the wrong order."], "caution": "Some of these results are doubtful; see the notes after them.", "values": {"formation_energy_eV_per_atom": -0.229, "energy_above_hull_meV_per_atom": 76, "cohesive_energy_eV_per_atom": 5.17, "band_gap_eV": 0.0, "states_at_fermi_level_per_eV_per_atom": 0.92, "unenhanced_sommerfeld_coefficient_mJ_per_K2_per_mol_of_atoms": 2.16, "density_g_per_cm3": 11.36, "volume_Å3_per_atom": 13.66, "magnetic_order": "antiferromagnetic", "kind_of_order_is_decided_in_this_method": false, "net_moment_μB_per_formula_unit": 0.0, "dimensions_of_bonding": 3, "is_polar": false, "nearest_neighbours_Å": {"Fe–Rh": 2.66, "Rh–Rh": 2.66, "Rh–Ga": 2.68}, "neighbours": {"Fe": "12 Rh (8 at 2.66 and 4 at 2.68 Å) [cuboctahedron]", "Rh1": "8 Rh at 2.66 Å and 4 Fe at 2.68 Å [cuboctahedron]", "Rh2": "4 Ga at 2.68 Å and 8 Rh (4 at 2.68 and 4 at 2.71 Å) [cuboctahedron]", "Rh3": "4 Ga at 2.68 Å and 8 Rh (4 at 2.69 and 4 at 2.71 Å) [cuboctahedron]", "Rh4": "2 Fe at 2.66 Å, 8 Rh (2 at 2.66, 4 at 2.68 and 2 at 2.69 Å) and 2 Ga at 2.72 Å [cuboctahedron]", "Ga": "12 Rh (8 at 2.68 and 4 at 2.72 Å) [cuboctahedron]"}, "shortest_distances_of_other_pairs_Å": {"Ga–Ga": 3.79, "Fe–Fe": 3.79, "Fe–Ga": 3.81}, "lowest_mixture_of_other_formulas": [{"formula": "Rh", "share_of_atoms": 0.5}, {"formula": "FeRh4Ga3", "space_group": "P4/mmm", "share_of_atoms": 0.333, "formation_energy_eV_per_atom": -0.642, "structure_is_from": "Alexandria"}, {"formula": "Rh2FeGa", "space_group": "Fm-3m", "share_of_atoms": 0.167, "formation_energy_eV_per_atom": -0.548, "structure_is_from": "the Materials Project"}], "energy_above_that_mixture_meV_per_atom": 76}, "structure": {"cell": {"a": 3.79, "c": 11.414}, "sites": [["Fe", "1a", 0, 0, 0], ["Rh", "1c", 0.5, 0.5, 0], ["Rh", "2e", 0, 0.5, 0.5], ["Rh", "2h", 0.5, 0.5, 0.3306], ["Rh", "4i", 0, 0.5, 0.1631], ["Ga", "2g", 0, 0, 0.334]], "relaxed_in": "r²SCAN", "before_relaxation": {"source": "a calculated one from the Alexandria database", "space_group": "P4/mmm", "cell": {"a": 3.831, "c": 11.497}, "sites": [["Fe", "1a", 0, 0, 0], ["Rh", "1c", 0.5, 0.5, 0], ["Rh", "2e", 0, 0.5, 0.5], ["Rh", "2h", 0.5, 0.5, 0.3305], ["Rh", "4i", 0, 0.5, 0.1626], ["Ga", "2g", 0, 0, 0.3335]]}}, "notes_on_the_results": {"notes": ["The magnetic order is undecided, since the lowest states are too close to rank with confidence."]}, "run_times": {"relaxation_and_ground_state": ["The learned potential PET-OMat, first guess at the structure, which DFT may not use (12 atoms): 8 s on 4 vCPUs (AMD EPYC).", "r²SCAN single point, 4 runs (12 atoms): from 16 s (288 k-points, light settings) to 31 s (384 k-points, spin-polarised, light settings) on 4 vCPUs (Intel Xeon), summing to 98 s.", "r²SCAN single point, 11 runs (spin-polarised): from 9 s (24 atoms, 144 k-points, light settings) to 5.0 min (48 atoms, 256 k-points) on 16 vCPUs, summing to 10 min.", "r²SCAN relaxation, 5 runs (spin-polarised): from 11 s (12 atoms, 256 k-points, 5 steps) to 1.7 min (24 atoms, 512 k-points, 5 steps) on 16 vCPUs, summing to 4.6 min.", "r²SCAN single point with band energies (48 atoms, 256 k-points, bands at 84 k-points, spin-polarised): 4.1 min on 16 vCPUs (Intel Xeon).", "Together these used 5.1 vCPU-hours."]}}